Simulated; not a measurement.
{"material": "P-62m TaN(10-10) on Pm-3m ScAl₃(111)", "family": "joints between two conductors", "design": {"substrate": "ScAl3", "film": "TaN", "fit": 1}, "method": "One abrupt interface between two stoichiometric slabs in vacuum, at 0 K, with the film strained to the substrate. Indices are on the axes of each space group's standard setting. Each crystal was relaxed beforehand in r²SCAN+rVV10 in VASP. The learned potential PET-MAD ranked its faces and endings, and with D3 chose the arrangement, and but for magnetic metals and some other magnets set the film's thinning and inner displacements and each slab's far face, which DFT holds as they are. r²SCAN+rVV10 in our DFT code (PAW, 480 eV, dipole correction) relaxed up to 6 Å on each side of the interface, and the same atoms of each slab alone, for up to three pairs of endings. The values are those of the pair with the highest work of separation less the cost of its two cuts, which is the potential's less what the bare slabs gain in DFT.", "check_against_measurements": {"summary": "The works were compared with published values for 30 pairs. The 6 pairs of solid elements, whose values rest on estimated surface energies, were 0.27 J/m² off (root mean square), but the 24 of a metal on a carbide, nitride or boride, mostly measured as liquid drops and then raised by 28% (the median by which the solid metals' calculated surface energies exceed their liquids' measured surface tensions), were 1.3 J/m² too high on average, and their differences hardly beat predicting none (1.15 against 1.26 J/m²). The work functions of 41 faces, nearly all of elements, were 0.31 eV off, and 0.11 eV too low on average. Works between other compounds, and the distance, are unchecked. About a fifth of the library was added after this comparison: most of its magnets, ordered alloys and semimetals, every crystal of over 24 atoms, and those with Pr, Nd or a noble gas.", "properties": {"work of separation": {"bar": "missed, with an error in a change of 1.18 J/m², against a bar of 0.45 and 1.44 for predicting no change", "least_change_taken_as_resolved": "1.45 J/m²"}, "contact potential": {"bar": "missed, with an error in a change of 0.41 eV, against a bar of 0.30 and 0.82 for predicting no change", "least_change_taken_as_resolved": "0.45 eV"}}}, "warnings": ["Nothing tests how far the two crystals would react in time, or whether this interface could be grown. Other faces, endings or oxygen contents can give very different values."], "substrate": {"formula": "ScAl3", "space_group": "Pm-3m", "lattice_lengths_A": [4.079, 4.079, 4.079], "face": "(111)", "cells_in_the_ending": 1, "outer_planes_before_relaxing": "ScAl₃, ScAl₃ at 2.4 Å", "on_the_relaxed_bare_face": "each element's outermost atom lies at a depth of 0.0 Å for Al and 0.2 Å for Sc", "bare_work_function_eV": 4.36}, "film": {"formula": "TaN", "space_group": "P-62m", "lattice_lengths_A": [5.193, 5.193, 2.905], "face": "(10-10)", "cells_in_the_ending": 1, "outer_planes_before_relaxing": "TaN, TaN at 1.8 Å", "on_the_relaxed_bare_face": "each element's outermost atom lies at a depth of 0.0 Å for N and 0.6 Å for Ta", "note": "The lattice lengths are the unstrained crystal's, and the bare levels the strained film's.", "bare_work_function_eV": 4.71}, "fit": "2 cells of TaN(10-10) on 1 of ScAl₃(111), with [1-213] along [10-1], in 28.8 Å² and 56 atoms; the film is strained by −0.7% and −3.8% in the plane and +2.1% along its normal", "values": {"work_of_separation_J_per_m2": 4.07, "shortest_distance_across_A": 1.98, "contact_potential_eV": 0.35}, "standard_errors": {}, "definitions": {"work_of_separation_J_per_m2": "The energy to part the interface into two relaxed slabs, with the film still strained.", "shortest_distance_across_A": "The shortest distance between an atom of the substrate and one of the film.", "contact_potential_eV": "The film's work function less the substrate's, on the bare faces that join."}, "search": ["the learned potential PET-MAD, with D3's dispersion, relaxed 48 placings of 3 pairs of endings, and has a work of separation of 4.47 J/m² for this one", "ScAl₃ ends, before relaxing and in one cell of its face, in ScAl₃, ScAl₃ at 2.4 Å", "TaN ends, before relaxing and in one cell of its face, in TaN, TaN at 1.8 Å"], "other_endings": ["in the same DFT with TaN ending in TaN, TaN at 1.6 Å, TaN at 2.9 Å, which ranks 0.22 J/m² behind: contact potential −0.55 eV and work of separation 3.78 J/m², with a bare work function of 3.81 eV for TaN and N–Al nearest across (its joined cell's furthest atom, of Al, moved 0.28 Å)", "in the same DFT with TaN ending in TaN, TaN at 1.4 Å, TaN at 3.0 Å, which ranks 0.59 J/m² behind: contact potential +0.29 eV and work of separation 3.34 J/m², with a bare work function of 4.65 eV for TaN and N–Al nearest across (its joined cell's furthest atom, of Al, moved 0.90 Å)"], "bonding": "shortest distance across 1.98 Å (N–Al, the film's atom first); contacts within 1.17 times their covalent radii and 0.7 Å of both atoms' shortest: N–Al 13.9 per nm² at 1.98–2.14 Å, N–Sc 6.9 per nm² at 2.20 Å, Ta–Al 13.9 per nm² at 2.70–2.74 Å", "structure": {"cell_A": [[5.769, 0.0, 0.0], [-2.885, 4.996, 0.0], [0.0, 0.0, 38.4]], "symbols": "Sc Al Al Al Sc Al Al Al Sc Al Al Al Sc Al Al Al Sc Al Al Al N Ta Ta N Ta N N Ta Ta N Ta N N Ta Ta N Ta N N Ta Ta N Ta N N Ta Ta N Ta N N Ta Ta N Ta N", "substrate_atoms": 20, "positions_from_the_learned_potential_A": [[-0.0, 3.33, 7.3], [4.31, 0.85, 7.21], [2.88, 3.31, 7.21], [1.46, 0.85, 7.21], [5.77, 0.0, 9.68], [1.45, 2.49, 9.61], [2.88, 0.01, 9.61], [4.31, 2.49, 9.61], [2.88, 1.67, 11.99], [-1.44, 4.16, 11.99], [-0.0, 1.67, 11.99], [1.44, 4.16, 11.99], [-0.02, 3.32, 14.29], [4.36, 0.82, 14.35], [2.9, 3.36, 14.35], [1.4, 0.81, 14.36], [0.08, 0.04, 17.01], [1.53, 2.55, 16.52], [2.98, 0.05, 16.51], [-1.39, 2.52, 17.39], [-1.18, 4.31, 31.19], [2.08, 1.2, 30.76], [-0.65, 1.29, 29.47], [3.39, 0.29, 29.33], [2.2, 1.26, 27.83], [-1.32, 4.23, 27.62], [3.75, 0.49, 26.59], [0.03, 0.02, 26.32], [2.94, 0.02, 24.79], [-1.68, 4.03, 24.79], [-1.41, 2.52, 23.25], [3.75, 0.49, 23.01], [-1.33, 4.23, 21.94], [2.2, 1.27, 21.76], [-0.58, 1.32, 20.03], [3.44, 0.34, 20.3], [2.31, 1.33, 18.8], [-1.07, 4.33, 18.16], [0.26, 1.81, 31.19], [0.64, 3.7, 30.76], [-2.09, 3.79, 29.47], [1.95, 2.79, 29.33], [0.75, 3.76, 27.83], [0.13, 1.74, 27.62], [2.3, 2.99, 26.59], [-1.41, 2.52, 26.32], [1.5, 2.52, 24.79], [-0.23, 1.54, 24.79], [0.04, 0.02, 23.25], [2.31, 2.99, 23.01], [0.12, 1.73, 21.94], [0.76, 3.76, 21.76], [-2.03, 3.82, 20.03], [2.02, 2.81, 20.3], [0.87, 3.83, 18.86], [0.34, 1.9, 18.16]], "relaxed_positions_A": [[-0.0, 3.33, 7.3], [4.31, 0.85, 7.21], [2.88, 3.31, 7.21], [1.46, 0.85, 7.21], [5.77, 0.0, 9.68], [1.45, 2.49, 9.61], [2.88, 0.01, 9.61], [4.31, 2.49, 9.61], [2.88, 1.67, 11.99], [-1.44, 4.16, 11.99], [0.0, 1.67, 11.99], [1.44, 4.16, 11.99], [-0.04, 3.3, 14.34], [4.34, 0.81, 14.36], [2.88, 3.35, 14.37], [1.38, 0.79, 14.36], [0.03, 0.01, 17.03], [1.48, 2.53, 16.54], [2.94, 0.01, 16.53], [-1.37, 2.53, 17.36], [-1.13, 4.33, 31.19], [2.13, 1.22, 30.76], [-0.6, 1.31, 29.47], [3.44, 0.31, 29.33], [2.25, 1.29, 27.83], [-1.27, 4.26, 27.62], [3.8, 0.52, 26.59], [0.08, 0.04, 26.32], [2.99, 0.05, 24.79], [-1.63, 4.06, 24.79], [-1.34, 2.55, 23.26], [3.82, 0.53, 23.01], [-1.25, 4.27, 21.96], [2.27, 1.3, 21.77], [-0.57, 1.33, 20.08], [3.46, 0.34, 20.31], [2.31, 1.32, 18.81], [-1.11, 4.31, 18.19], [0.31, 1.83, 31.19], [0.69, 3.72, 30.76], [-2.04, 3.81, 29.47], [2.0, 2.81, 29.33], [0.8, 3.78, 27.83], [0.18, 1.76, 27.62], [2.35, 3.01, 26.59], [-1.36, 2.54, 26.32], [1.55, 2.54, 24.79], [-0.18, 1.56, 24.79], [0.1, 0.05, 23.26], [2.38, 3.03, 23.01], [0.19, 1.77, 21.96], [0.82, 3.8, 21.76], [-2.01, 3.83, 20.08], [2.03, 2.82, 20.31], [0.87, 3.82, 18.87], [0.3, 1.87, 18.19]], "largest_force_eV_per_A": 0.058}, "run_times": ["structure search with the learned potential PET-MAD and D3 (56 atoms): 208 s on 16 vCPUs (AMD EPYC).", "r²SCAN+rVV10 relaxation of a slab in our DFT code, 7 runs (20 to 56 atoms): 21 to 128 s each on 16 vCPUs (AMD EPYC).", "r²SCAN+rVV10 single point of a slab in our DFT code, 7 runs (20 to 56 atoms): 7 to 126 s each on 16 vCPUs (AMD EPYC, Intel Xeon)."]}